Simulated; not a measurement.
{"step": "Ti(N(CH3)2)2Cl2* → Ti(N(CH3)2)2Cl* + Cl*", "face": "C54-TiSi₂(111)", "about": "Part of a network of reactions for the thermal atomic layer deposition of TiSi2 on itself. The slab was cut from the crystal at rev-vdW-DF2's lattice (a = 4.805, b = 8.267, c = 8.541 Å), and is 6.9 Å thick, with its lowest 42% of atoms held and Si outermost. In rev-vdW-DF2 it had the lowest surface energy of 26 endings of 9 low-index faces that aren't polar, each in its smallest cell, at chemical potentials midway between those of the film's equilibria with its two neighbouring solids. In rev-vdW-DF2's tests of this slab with Cl, CO and an adatom, a finer k-mesh than the energies' moved an energy of adsorption by up to 0.01 eV (1.1%), a wider cell (where the site was the same) by 0.006 eV (0.5%), and more held layers by 0.04 eV (3.5%), where the percentages are of those energies' mean size. The film is taken to be this form of the crystal, though it may grow in another, or be amorphous.", "method": "Plane-wave PAW DFT in our DFT code. rev-vdW-DF2 made the structures and vibrations, from starts that learned potentials proposed, and r²SCAN+rVV10, optB88-vdW and RPBE are single points on those structures. optB88-vdW is close kin to rev-vdW-DF2, so their agreement shows little, and RPBE has no dispersion, so it binds large fragments too weakly. A star marks what is adsorbed. Each fragment is alone in its cell on a clean face, where a film that grows is crowded and rough. Energies are electronic, with no zero-point energy unless they say so. The slab is Ti24Si48, with its lowest 30 atoms held, in a cell of 1.36 nm² by 25 Å, with a dipole correction. Its k-mesh is 2×2 shifted for structures and 3×3 for energies, which are extrapolated from a Gaussian smearing of 0.2 eV. Each energy had a search for lower electronic states. rev-vdW-DF2's also tested for a magnet, and the other methods have spin only where it found one. Wavenumbers are with the slab held still, so by the reduced mass the stretch of a bond to one of its atoms is too low, by up to about half where that atom is much the lighter. Reactants and products are each at their lowest found, and apart, from runs that aren't among those timed here. For a metal complex that any cycle doses, a whole silane, H2, O2, O3 and N2O, that is only among the forms in which it lands from the gas. Free molecules and solids were relaxed in rev-vdW-DF2 too, in cells and meshes of their own, and each method has one cutoff for them and the slab. Atoms count as bonded within 1.22 times the sum of their covalent radii plus 0.1 Å, and hollows of different stacking aren't told apart.", "search": "The learned potential PET-MAD began 18 scans and 40 guesses with the bonds half made, and refined the lowest, which it also tried at 24 other places. Another learned potential climbed from 32 copies of the lowest tops. DFT tried 4 of the lowest paths, and a lower one may exist. Moves between sites and conformers are taken to be faster than the step. One calculator jumped between all these structures, which is the likely cause of any warning on its trajectory's energy.", "known_errors": ["Against 15 barriers of small molecules on Ru, Rh, Ir and NiAl, derived from measurements (three are those of functionals that match molecular beams, one of them RPBE), the mean absolute error was 0.41 eV (46% of the mean size) in rev-vdW-DF2, 0.50 (55%) in r²SCAN+rVV10, 0.35 (39%) in optB88-vdW and 0.16 (18%) in RPBE. On average rev-vdW-DF2 put the 7 from the gas 0.56 eV (77%) too low, the 5 splittings on the surface 0.29 eV (31%) too low and the 3 recombinations 0.28 eV (22%) too high. In rev-vdW-DF2, 29 differences between them of over 0.2 eV (0.87 on average) were 58% off, and 86% had the right sign. So rev-vdW-DF2 missed our pass mark (0.2 eV and 25%, with differences under 50% off and 85% right in sign). RPBE met it. Trends between faces are barely tested. No measured case had a halogen, a precursor or a large ligand, or was on Mo or a silicide.", "In all 26 whole reactions that were checked against tabulated enthalpies (of metal halides, carbonyls and RuO₄), all four methods put the way from the gaseous precursor to the film too far uphill, by a mean 1.6 to 1.9 eV a molecule (47% to 57% of the mean size). Their spread doesn't show this error, and how it's shared among the steps is unknown.", "A random 162 steps were searched again on PET-MAD alone, about three times as hard and from another seed. In rev-vdW-DF2 its top was over 0.1 eV lower (about 14% of a typical barrier) in 24, and that much higher in 11. Only 10 of the lower ones were converged saddles that lead to the products, and those were at most 0.5 eV lower.", "As a test of the program alone, VASP made r²SCAN+rVV10 single points on the same structures for 1099 steps of smaller fragments without spin. Its barriers differed from our DFT code's by a mean 0.004 eV (0.6% of their mean size), and by at most 0.03."], "outcome": "The top is a saddle that was converged on DFT's forces, with a negative curvature along its mode. DFT relaxations from its two sides gave the structures before and after it. Those could stop at 0.05 eV/Å, so either may be a shelf and no true minimum.", "top_above_the_reactants_eV": {"rev-vdW-DF2": 0.85, "r²SCAN+rVV10": 0.95, "optB88-vdW": 0.89, "RPBE": 0.91, "range": "0.10 eV, 11% of their mean size (0.10 eV without RPBE)"}, "top_above_the_free_molecule_eV": {"rev-vdW-DF2": -0.88, "r²SCAN+rVV10": -0.89, "optB88-vdW": -0.94, "RPBE": 1.08, "range": "2.02 eV, 213% of their mean size (0.06 eV without RPBE)", "signs": "differ, but only by RPBE's"}, "reaction_energy_eV": {"rev-vdW-DF2": 0.47, "r²SCAN+rVV10": 0.56, "optB88-vdW": 0.56, "RPBE": 0.3, "range": "0.26 eV, 55% of their mean size (0.09 eV without RPBE)", "signs": "agree"}, "rates": {"about": "By transition-state theory, at kT/h over the highest in free energy of the top and the two sides, with no tunnelling, diffusion or count of equivalent paths. Where two fragments meet, a constant is per site, and is to be multiplied by both coverages. The adsorbate's atoms vibrate harmonically on a rigid slab, with imaginary modes and those under 50 cm⁻¹ raised to that, which understates the entropy of what is loosely bound.", "°C": [200, 300, 400], "forward": {"rev-vdW-DF2_zero_point_change_to_the_top_eV": -0.04, "rev-vdW-DF2_prefactor_over_the_top_at_300_°C_per_s": "6.7e+12", "log10_rate_constant_per_s": {"rev-vdW-DF2": [4.1, 5.6, 6.7], "r²SCAN+rVV10": [3.0, 4.8, 6.0], "optB88-vdW": [3.7, 5.3, 6.5], "RPBE": [3.5, 5.1, 6.3], "range": [1.1, 0.8, 0.7], "range_without_RPBE": [1.1, 0.8, 0.7]}}, "backward": {"rev-vdW-DF2_zero_point_change_to_the_top_eV": 0.01, "rev-vdW-DF2_prefactor_over_the_top_at_300_°C_per_s": "1.2e+12", "log10_rate_constant_per_s": {"rev-vdW-DF2": [7.9, 8.6, 9.1], "r²SCAN+rVV10": [7.7, 8.5, 9.0], "optB88-vdW": [8.4, 9.1, 9.5], "RPBE": [5.5, 6.6, 7.4], "range": [2.9, 2.5, 2.1], "range_without_RPBE": [0.7, 0.6, 0.5]}}, "from_the_gas": {"about": "Of an ideal gas that is trapped at every collision, and then either leaves or takes this step, on 15 sites a nm².", "collisions_per_site_and_s_at_10_Pa": [5600.0, 5100.0, 4700.0], "log10_chance_per_collision": {"rev-vdW-DF2": [-0.2, -1.3, -2.2], "r²SCAN+rVV10": [-0.2, -1.2, -2.1], "optB88-vdW": [-0.1, -0.8, -1.8], "RPBE": [-20.7, -18.5, -16.9], "range": [20.6, 17.7, 15.1], "range_without_RPBE": [0.1, 0.5, 0.4]}}}, "in_rev-vdW-DF2": {"apart": {"Ti(N(CH3)2)2Cl2*": "Ti to 2 Si and 1 Ti; N to 1 Si (×2)", "Ti(N(CH3)2)2Cl*": "Ti to 3 Si and 2 Ti; N to 1 Si (×2)", "Cl*": "Cl to 1 Si and 1 Ti"}, "along_the_path": {"before": {"eV_against_the_top_on_the_structures_mesh": -0.86, "parting_Ti1–Cl21_Å": 2.26, "bonded": "Ti to 2 Si and 1 Ti; N to 1 Si (×2)"}, "top": {"eV_against_the_top_on_the_structures_mesh": 0.0, "parting_Ti1–Cl21_Å": 3.3, "bonded": "Ti to 2 Si and 1 Ti; N to 1 Si (×2); Cl to 1 Si and 1 Ti"}, "after": {"eV_against_the_top_on_the_structures_mesh": -0.4, "parting_Ti1–Cl21_Å": 5.21, "bonded": "Ti to 3 Si and 1 Ti; N to 1 Si (×2); Cl to 1 Ti"}}, "at_the_top": {"bonds_to_the_slab_Å": {"Ti1–Ti(s)": [2.63], "Ti1–Si(s)": [2.75, 2.8], "N6–Si(s)": [1.91], "N15–Si(s)": [1.9], "Cl21–Si(s)": [2.43], "Cl21–Ti(s)": [2.95]}, "own_bonds_Å": {"Ti1–N6": 2.18, "C2–N6": 1.49, "N6–C7": 1.48, "Ti1–N15": 2.19, "C11–N15": 1.49, "N15–C16": 1.49, "Ti1–Cl20": 2.26}, "bader_charge_e": -1.22, "bader_charges_e": {"Ti1": 1.44, "C2": 0.3, "N6": -1.36, "C7": 0.28, "C11": 0.28, "N15": -1.37, "C16": 0.28, "Cl20": -0.59, "Cl21": -0.69}, "work_function_eV": {"clean": 4.68, "with_it": 3.99}, "d_band_centre_of_the_bonded_atoms_when_clean_eV": 1.13, "largest_move_of_a_slab_atom_Å": 0.24, "wavenumbers_cm-1": "92i 43 59 83 86 110 116 144 160 164 183 193 203 214 229 234 248 257 277 297 313 325 366 415 432 489 496 872 879 1000 1009 1069 1071 1081 1089 1126 1128 1198 1203 1385 1388 1411 1413 1417 1423 1427 1432 1436 1446 1449 1450 2900 2908 2908 2909 2957 2966 2978 2983 3029 3040 3053 3072", "structure_Å": "Ti1 0.00 0.00 1.60; C2 -1.60 -2.53 2.77; H3 -1.36 -2.34 3.83; H4 -0.80 -3.14 2.33; H5 -2.55 -3.09 2.71; N6 -1.74 -1.25 2.03; C7 -2.94 -0.54 2.54; H8 -3.82 -1.20 2.47; H9 -3.13 0.36 1.97; H10 -2.79 -0.27 3.60; C11 1.05 2.77 2.90; H12 1.83 3.55 2.83; H13 1.00 2.41 3.94; H14 0.09 3.21 2.63; N15 1.40 1.64 2.00; C16 2.78 1.22 2.35; H17 2.80 0.83 3.38; H18 3.15 0.44 1.67; H19 3.46 2.09 2.28; Cl20 1.34 -1.52 2.60; Cl21 -1.99 2.63 1.58; Ti(s) -0.03 -0.03 -1.02; Si(s) -1.75 -1.54 0.15; Si(s) 1.29 2.01 0.14; Ti(s) -3.10 3.76 -0.91; Si(s) -1.07 2.24 -0.64"}}, "notes": ["In RPBE the reactant lies above the free molecule at this structure, so that method's rates here mean little."], "run_times": ["a search for a fragment's poses with the learned potential PET-MAD (93 atoms): 564 s on 16 vCPUs (AMD EPYC).", "a search for a step's saddles with the learned potential PET-MAD (93 atoms): 525 s on 16 vCPUs (AMD EPYC).", "rev-vdW-DF2 search for a saddle and its ends in our DFT code, with the learned potential PET-MAD choosing the steps, 2 runs (93 atoms): 470 to 1,083 s each on 16 vCPUs (AMD EPYC).", "rev-vdW-DF2 relaxation of a slab in our DFT code (72 atoms): 25 s on 16 vCPUs (AMD EPYC).", "rev-vdW-DF2 single point on a slab in our DFT code, with a search for lower electronic states, 3 runs (72 to 93 atoms): 14 to 302 s each on 16 vCPUs (AMD EPYC).", "r²SCAN+rVV10 single point on a slab in our DFT code, with a search for lower electronic states, 2 runs (72 to 93 atoms): 85 to 201 s each on 16 vCPUs (AMD EPYC).", "optB88-vdW single point on a slab in our DFT code, with a search for lower electronic states, 2 runs (72 to 93 atoms): 27 to 59 s each on 16 vCPUs (AMD EPYC).", "RPBE single point on a slab in our DFT code, with a search for lower electronic states, 2 runs (72 to 93 atoms): 19 to 37 s each on 16 vCPUs (AMD EPYC).", "searches for saddles and their ends with a learned potential, and not DFT (93 atoms): 26 s on one shared H100.", "rev-vdW-DF2 force constants of an adsorbate by finite differences in our DFT code, 4 runs (93 atoms): 431 to 571 s each on 16 vCPUs (AMD EPYC)."]}